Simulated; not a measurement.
{"formula": "Ca3Cu2O4F2", "space_group": "I4/mmm", "property": "infrared spectrum", "method": {"name": "r²SCAN, from the harmonic vibrations at Γ and the Born charges, with those charges from Berry phases, and with the electronic permittivity in HSE06", "program": "dft", "known_error": "In our tests of r²SCAN on 200 measured infrared and Raman lines of 41 crystals, half of the frequencies were within 1.6% and nine in ten within 7%, soft ones worst, but no intensity was compared with a measurement; none of those tests was on a magnet."}, "notes": ["In our tests HSE06's electronic permittivity was 5% below the measured one in MnO, and 7 to 25% below PBEsol+U's in four oxides.", "By symmetry, the optical modes are 4A1g + B1g + 5Eg, seen in Raman spectra alone; 4A2u + 5Eu, seen in infrared spectra alone; and B2u, seen in neither.", "Only a few kinds of bond are examined in naming a mode's motion, so it may also stretch others.", "The magnetic order has less symmetry than the atoms, and the modes are averaged over its domains, so any splitting that it causes is left out.", "The lines are at their harmonic, transverse frequencies, and a negative one is imaginary. Stability away from Γ wasn't calculated. Intensities are areas, averaged over directions and for a mole of the formula as it's written. A relative one has the largest as 100, and is null where symmetry forbids the line. Brackets give the direction of the field that is absorbed. Only the main shares of the kinetic energy are given.", "The remaining notes are on the crystal's structure and ground state.", "r²SCAN can choose the wrong magnetic order, or give one to a crystal that really has none."], "caution": "Some of these results are doubtful; see the notes after them.", "structure": {"cell": {"a": 3.808, "c": 18.622}, "sites": [["Ca", "2a", 0, 0, 0], ["Ca", "4e", 0, 0, 0.1671], ["Cu", "4e", 0, 0, 0.4179], ["O", "8g", 0, 0.5, 0.086], ["F", "4e", 0, 0, 0.2876]], "relaxed_in": "r²SCAN", "starting_structure": "a calculated one from the Open Quantum Materials Database"}, "values": {"infrared_active_lines": 9, "strongest_line_cm-1": null, "as_calculated_for_the_unstable_structure": {"strongest_line_cm-1": 647, "its_intensity_km_per_mol": 2013, "total_intensity_km_per_mol": 5597, "highest_polar_longitudinal_frequency_cm-1": 732, "lines": [{"frequency_cm-1": -95, "symmetry": "Eu (⊥ c)", "relative_intensity": 22, "raman_active": false, "kinetic_energy": "F 82%, Ca 16%"}, {"frequency_cm-1": 33, "symmetry": "Eg", "relative_intensity": null, "raman_active": true, "kinetic_energy": "Ca 58%, Cu 19%"}, {"frequency_cm-1": 131, "symmetry": "Eg", "relative_intensity": null, "raman_active": true, "kinetic_energy": "F 55%, Cu 32%"}, {"frequency_cm-1": 132, "symmetry": "A1g", "relative_intensity": null, "raman_active": true, "kinetic_energy": "Cu 95%"}, {"frequency_cm-1": 149, "symmetry": "Eu (⊥ c)", "relative_intensity": 0, "raman_active": false, "kinetic_energy": "Ca 86%"}, {"frequency_cm-1": 178, "symmetry": "A2u (∥ c)", "relative_intensity": 0, "raman_active": false, "kinetic_energy": "Cu 58%, Ca 33%"}, {"frequency_cm-1": 200, "symmetry": "B2u", "relative_intensity": null, "raman_active": false, "kinetic_energy": "O 100%"}, {"frequency_cm-1": 201, "symmetry": "Eg", "relative_intensity": null, "raman_active": true, "kinetic_energy": "Ca 40%, F 32%, Cu 23%"}, {"frequency_cm-1": 213, "symmetry": "Eu (⊥ c)", "relative_intensity": 25, "raman_active": false, "kinetic_energy": "Ca 62%, Cu 30%"}, {"frequency_cm-1": 266, "symmetry": "A2u (∥ c)", "relative_intensity": 30, "raman_active": false, "kinetic_energy": "Ca 57%, F 40%"}, {"frequency_cm-1": 273, "symmetry": "B1g", "relative_intensity": null, "raman_active": true, "kinetic_energy": "O 100%"}, {"frequency_cm-1": 278, "symmetry": "A1g", "relative_intensity": null, "raman_active": true, "kinetic_energy": "Ca 63%, O 25%"}, {"frequency_cm-1": 318, "symmetry": "A2u (∥ c)", "relative_intensity": 34, "raman_active": false, "kinetic_energy": "O 58%, Ca 37%"}, {"frequency_cm-1": 337, "symmetry": "A1g", "relative_intensity": null, "raman_active": true, "kinetic_energy": "F 89%"}, {"frequency_cm-1": 357, "symmetry": "Eu (⊥ c)", "relative_intensity": 63, "raman_active": false, "kinetic_energy": "O 85%"}, {"frequency_cm-1": 365, "symmetry": "Eg", "relative_intensity": null, "raman_active": true, "kinetic_energy": "O 86%"}, {"frequency_cm-1": 429, "symmetry": "A2u (∥ c)", "relative_intensity": 3, "raman_active": false, "kinetic_energy": "F 40%, Ca 38%, O 21%"}, {"frequency_cm-1": 445, "symmetry": "A1g", "relative_intensity": null, "raman_active": true, "kinetic_energy": "O 68%, Ca 30%"}, {"frequency_cm-1": 645, "symmetry": "Eg", "relative_intensity": null, "raman_active": true, "kinetic_energy": "O 86%", "motion": "stretches Cu–O"}, {"frequency_cm-1": 647, "symmetry": "Eu (⊥ c)", "relative_intensity": 100, "raman_active": false, "kinetic_energy": "O 87%", "motion": "stretches Cu–O"}]}}, "ground_state": {"method": "r²SCAN", "program": "dft", "energy_above_hull_meV_per_atom": 68, "magnetic_order": "antiferromagnetic"}, "notes_on_the_results": {"notes": ["No line or strength counts as a value, since the structure is unstable.", "The Born charges, as means over directions and each element's atoms, are 2.40 for Ca, 1.81 for Cu, −1.99 for O and −1.42 for F. A line's dipole needn't follow from the mean Born charges, since their principal values run from 2.00 to 2.92 for Ca, from 0.70 to 2.36 for Cu, from −2.95 to −1.27 for O and from −2.08 to −1.09 for F.", "An imaginary frequency means that in r²SCAN the crystal would distort along that vibration. Moving the atoms along the vibration at 95i cm⁻¹ would lower the space group to Imm2 or Fmm2, or further, depending on how its components are combined.", "The remaining notes are on the crystal's structure and ground state.", "Without a U, the gap in r²SCAN of a compound with moments on an open d shell can be several times too narrow."]}, "run_times": {"this_property": ["r²SCAN finite-difference Γ-point phonons with their ground state (22 atoms, 120 k-points, spin-polarised): 6.7 min on 16 vCPUs (Intel Xeon).", "r²SCAN single point with Berry-phase polarisation, 15 runs (22 atoms, 7×7×7 k-mesh, spin-polarised): 21 s to 4.6 min each on 16 vCPUs, summing to 27 min.", "HSE06 single point (22 atoms, 32 k-points, spin-polarised): 22 s on 16 vCPUs (AMD EPYC).", "HSE06 DFPT permittivity and Born charges with their ground state (22 atoms, 32 k-points, further k-points of its own for the field's response, spin-polarised): 7.0 min on 32 vCPUs (Intel Xeon).", "Together these used 13 vCPU-hours."]}}